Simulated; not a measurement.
{"formula": "Y3MnAl3Si2", "space_group": "P-62m", "property": "orbital make-up of the electronic states", "method": {"name": "r²SCAN, with Löwdin's projections of the states", "program": "our DFT code", "known_error": "In our tests on 61 crystals, our DFT code and VASP agreed within 0.05 eV on a centre and 1 point on a share nine times in ten, but another choice of orbitals often changes a share by 10 to 60% of itself, and typically moves a centre by 0.1 eV, or by 0.3 for an early metal's d and 0.7 for a metal's p."}, "notes": ["Our DFT code projects the states on free atoms' orbitals, made orthogonal by Löwdin's method, and our own script averages over energy, so counts and shares are approximate.", "A shell's centre is the mean energy of the middle 80% of its filled states, over all its element's atoms, and its marks are the means around their 10% and 90% points. Its count includes its share of the bonds, so a formally empty shell has one too.", "Energies are from the Fermi level, and states are counted down to −12 eV, or −17 for Y 4d, Al 3p and Si 3p. A shell may have gaps between its marks, so its centre is a mean and needn't be a level. Weight in a distant band can pull a mark far out, and the centre too.", "Densities of states are of both spins, and are converged to about 5%, except beside narrow peaks and in dips. Those at the Fermi level are averaged over about 0.1 eV, so beside a steep edge they take in its tail.", "The rest of the states lies in shells that aren't named, such as most elements' outer s, or in no orbital, as between the atoms. Most metals' empty p shells aren't projected on, so their neighbours' counts and shares take in part of that weight.", "The d shell of Y is wide enough to take in part of the neighbours' states, so its weight in the filled states and at the Fermi level can be too high.", "The remaining notes are on the crystal's structure and ground state.", "r²SCAN can give a metal moments that are too large, or that the real one lacks, and can choose the wrong order."], "structure": {"cell": {"a": 6.916, "c": 4.225}, "sites": [["Y", "3f", 0.4157, 0, 0], ["Mn", "1a", 0, 0, 0], ["Al", "3g", 0.7624, 0, 0.5], ["Si", "2d", "1/3", "2/3", 0.5]], "relaxed_in": "r²SCAN", "starting_structure": "a calculated one from the Alexandria database"}, "values": {"filled_shells": {"Y 4d": {"electrons_per_atom": 2.3, "centre_eV": -2.52, "lower_mark_eV": -6.7, "upper_mark_eV": -0.5}, "Mn 3d": {"electrons_per_atom": 5.7, "centre_eV": -2.79, "lower_mark_eV": -3.8, "upper_mark_eV": -0.9}, "Al 3p": {"electrons_per_atom": 2.3, "centre_eV": -3.28, "lower_mark_eV": -7.6, "upper_mark_eV": -1.1}, "Si 3p": {"electrons_per_atom": 3.0, "centre_eV": -2.9, "lower_mark_eV": -5.6, "upper_mark_eV": -1.2}}, "states_at_the_fermi_level_per_eV_per_atom": 0.39, "mean_states_per_eV_per_atom_in_ranges_from_the_fermi_level": {"−1.5 to 0 eV": 0.42, "−0.3 to 0 eV": 0.33, "0 to 0.3 eV": 0.32, "0 to 1.5 eV": 0.55}, "shares_at_the_fermi_level_percent": {"Y 4d": 41, "Mn 3d": 26, "Al 3p": 13, "Si 3p": 9, "the rest": 12}, "states_at_the_fermi_level_per_eV_per_atom_of_its_element": {"Y 4d": 0.48, "Mn 3d": 0.9, "Al 3p": 0.15, "Si 3p": 0.15}}, "ground_state": {"method": "r²SCAN", "program": "our DFT code", "energy_above_hull_meV_per_atom": 0, "magnetic_order": "antiferromagnetic"}, "notes_on_the_results": {"notes": ["Within 1.5 eV of the Fermi level the density of states, per eV and atom and averaged over about 0.1 eV, is highest (0.91) at +0.75 eV. Within 1.5 eV of the Fermi level it is lowest (0.15) at +0.35 eV."]}, "run_times": {"this_property": ["Our DFT code, r²SCAN single point with density of states (18 atoms, 180 k-points, 968-point k-mesh for the density of states, spin-polarised): 44 s on 16 vCPUs (AMD EPYC)."]}}